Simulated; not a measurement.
{"formula": "Ba3MgRu2O9", "space_group": "P6_3/mmc", "property": "phonon spectrum", "method": {"name": "harmonic phonons by finite displacements in r²SCAN", "program": "The DFT code for the forces and phonopy 4.13 for the interpolation, with our own scripts for the force constants and sums", "known_error": "In our tests of r²SCAN on magnetic insulators, mostly with a U, the highest optical frequency at Γ, without any longitudinal shift, was typically 1% from the measured one and at worst 35% (17 crystals), and the entropy, which lacks the spins' part, up to 22% too low (4)."}, "notes": ["The force constants are from frozen waves at 4 distinct wavevectors, on a superlattice that is at least 11 Å across.", "The LO–TO splitting is from Born charges and ε∞ found by perturbation theory with PBEsol+U, on the crystal as relaxed in PBEsol+U, with a U of 3.5 eV on Ru, so the longitudinal modes and the highest frequency are less sure than the rest.", "The sums over the modes are given whether or not the crystal survives to each temperature, and leave out anharmonicity, thermal expansion and the spins' part.", "An instability between the calculated wavevectors could be missed, as could a weak one to a uniform strain.", "The Debye temperature is that of a Debye spectrum with the same mean frequency, and can lie far from the usual one, which rests on the sound waves.", "The dispersion's lines are in the reciprocal axes of the conventional cell, and run from Γ up to the wave that doubles the primitive cell. A point with * is interpolated, which is least sure for the lowest branches, and can make a real mode imaginary. At ζ = 0 the longitudinal modes have their shift for that direction.", "The remaining notes are on the crystal's structure and ground state.", "r²SCAN can choose the wrong magnetic order, or give one to a crystal that really has none."], "caution": "The crystal's structure or ground state is in some doubt; see the notes after the results.", "structure": {"cell": {"a": 5.773, "c": 14.167}, "sites": [["Ba", "2b", 0, 0, 0.25], ["Ba", "4f", "1/3", "2/3", 0.0905], ["Mg", "2a", 0, 0, 0], ["Ru", "4f", "1/3", "2/3", 0.6536], ["O", "6h", 0.5165, 0.033, 0.25], ["O", "12k", 0.1717, 0.3434, 0.5833]], "relaxed_in": "r²SCAN", "starting_structure": "a calculated one from the Materials Project"}, "values": {"has_imaginary_modes": false, "highest_frequency_cm-1": 766, "optical_frequencies_at_gamma_cm-1": [62, 62, 64, 64, 86, 86, 86, 95, 96, 98, 103, 108, 108, 110, 114, 114, 119, 125, 125, 133, 133, 134, 134, 140, 140, 148, 162, 180, 186, 186, 205, 220, 220, 224, 242, 253, 253, 254, 260, 260, 265, 306, 306, 307, 307, 311, 319, 319, 320, 320, 328, 336, 345, 345, 347, 347, 372, 380, 388, 388, 394, 394, 402, 423, 423, 428, 428, 495, 495, 495, 495, 514, 571, 583, 585, 591, 591, 601, 601, 643, 643, 653, 653, 679, 716, 762, 766], "frequencies_at_zone_boundary_cm-1": {"A": [33, 33, 33, 33, 65, 65, 80, 80, 80, 80, 91, 91, 102, 102, 111, 111, 111, 111, 128, 128, 128, 128, 135, 135, 136, 136, 136, 136, 138, 138, 203, 203, 203, 203, 206, 206, 226, 226, 258, 258, 258, 258, 261, 261, 311, 311, 311, 311, 314, 314, 314, 314, 327, 327, 347, 347, 347, 347, 376, 376, 391, 391, 391, 391, 401, 401, 426, 426, 426, 426, 495, 495, 495, 495, 571, 571, 584, 584, 596, 596, 596, 596, 648, 648, 648, 648, 714, 714, 764, 764], "M": [72, 79, 79, 81, 85, 85, 88, 88, 88, 89, 97, 98, 98, 102, 104, 108, 123, 124, 124, 134, 139, 139, 140, 143, 158, 170, 170, 173, 179, 186, 220, 222, 222, 225, 226, 226, 232, 233, 258, 269, 280, 284, 287, 287, 294, 294, 295, 300, 306, 307, 314, 315, 316, 320, 334, 337, 338, 344, 373, 374, 379, 388, 388, 391, 421, 423, 423, 425, 433, 444, 474, 493, 494, 513, 529, 542, 553, 558, 596, 607, 641, 643, 651, 653, 669, 682, 695, 725, 740, 760], "L": [75, 75, 82, 82, 86, 86, 86, 86, 88, 88, 98, 98, 99, 99, 106, 106, 116, 116, 136, 136, 138, 138, 141, 141, 167, 167, 177, 177, 181, 181, 206, 206, 219, 219, 231, 231, 250, 250, 258, 258, 274, 274, 292, 292, 293, 293, 296, 296, 308, 308, 313, 313, 328, 328, 333, 333, 339, 339, 370, 370, 384, 384, 389, 389, 421, 421, 423, 423, 439, 439, 494, 494, 494, 494, 538, 538, 556, 556, 601, 601, 647, 647, 654, 654, 664, 664, 713, 713, 752, 752]}, "dispersion_cm-1": {"(ζ, 0, 0)": {"ζ = 0": [0, 0, 0, 62, 62, 64, 64, 85, 86, 86, 95, 96, 98, 103, 108, 108, 110, 114, 114, 119, 125, 125, 133, 134, 134, 140, 140, 148, 162, 170, 180, 186, 186, 205, 220, 224, 224, 242, 253, 253, 254, 260, 260, 265, 306, 307, 307, 310, 311, 319, 320, 320, 328, 336, 345, 345, 347, 347, 357, 372, 380, 388, 388, 394, 402, 406, 423, 423, 428, 428, 495, 495, 495, 514, 520, 571, 583, 585, 591, 591, 601, 601, 643, 643, 653, 679, 713, 716, 762, 766], "ζ = 1/4*": [46, 52, 75, 76, 77, 78, 87, 88, 89, 91, 95, 102, 105, 105, 106, 107, 108, 112, 113, 130, 135, 135, 136, 140, 147, 153, 154, 158, 168, 169, 202, 203, 204, 215, 221, 231, 234, 240, 242, 257, 266, 268, 274, 280, 301, 302, 304, 310, 314, 314, 315, 320, 321, 327, 332, 342, 345, 354, 366, 367, 372, 386, 388, 392, 411, 415, 421, 427, 428, 435, 492, 493, 495, 512, 528, 539, 572, 575, 593, 604, 614, 634, 642, 652, 663, 674, 707, 718, 752, 764], "ζ = 1/2": [72, 79, 79, 81, 85, 85, 88, 88, 88, 89, 97, 98, 98, 102, 104, 108, 123, 124, 124, 134, 139, 139, 140, 143, 158, 170, 170, 173, 179, 186, 220, 222, 222, 225, 226, 226, 232, 233, 258, 269, 280, 284, 287, 287, 294, 294, 295, 300, 306, 307, 314, 315, 316, 320, 334, 337, 338, 344, 373, 374, 379, 388, 388, 391, 421, 423, 423, 425, 433, 444, 474, 493, 494, 513, 529, 542, 553, 558, 596, 607, 641, 643, 651, 653, 669, 682, 695, 725, 740, 760]}, "(ζ, ζ, 0)": {"ζ = 0": [0, 0, 0, 62, 62, 64, 64, 85, 86, 86, 95, 96, 98, 103, 108, 108, 110, 114, 114, 119, 125, 125, 133, 134, 134, 140, 140, 148, 162, 170, 180, 186, 186, 205, 220, 224, 224, 242, 253, 253, 254, 260, 260, 265, 306, 307, 307, 310, 311, 319, 320, 320, 328, 336, 345, 345, 347, 347, 357, 372, 380, 388, 388, 394, 402, 406, 423, 423, 428, 428, 495, 495, 495, 514, 520, 571, 583, 585, 591, 591, 601, 601, 643, 643, 653, 679, 713, 716, 762, 766], "ζ = 1/3*": [78, 78, 79, 79, 83, 84, 84, 91, 94, 95, 98, 98, 105, 105, 105, 106, 123, 123, 128, 128, 149, 156, 158, 158, 160, 160, 170, 178, 181, 181, 215, 215, 216, 227, 230, 230, 234, 234, 260, 273, 273, 284, 284, 284, 297, 298, 298, 306, 315, 315, 318, 320, 320, 321, 321, 333, 337, 339, 374, 374, 379, 379, 393, 393, 420, 422, 423, 428, 440, 440, 483, 483, 491, 494, 534, 534, 558, 558, 620, 620, 632, 632, 640, 665, 674, 674, 714, 714, 736, 756], "ζ = 1/2": [72, 79, 79, 81, 85, 85, 88, 88, 88, 89, 97, 98, 98, 102, 104, 108, 123, 124, 124, 134, 139, 139, 140, 143, 158, 170, 170, 173, 179, 186, 220, 222, 222, 225, 226, 226, 232, 233, 258, 269, 280, 284, 287, 287, 294, 294, 295, 300, 306, 307, 314, 315, 316, 320, 334, 337, 338, 344, 373, 374, 379, 388, 388, 391, 421, 423, 423, 425, 433, 444, 474, 493, 494, 513, 529, 542, 553, 558, 596, 607, 641, 643, 651, 653, 669, 682, 695, 725, 740, 760]}, "(0, 0, ζ)": {"ζ = 0": [0, 0, 0, 62, 62, 64, 64, 85, 86, 86, 95, 98, 99, 103, 108, 108, 114, 114, 119, 125, 125, 133, 133, 134, 134, 134, 140, 140, 148, 162, 180, 186, 186, 205, 220, 220, 224, 242, 253, 253, 254, 260, 260, 265, 306, 306, 307, 307, 319, 319, 320, 320, 325, 328, 345, 345, 347, 347, 372, 380, 388, 388, 394, 394, 395, 402, 423, 423, 428, 428, 495, 495, 495, 495, 569, 571, 583, 585, 591, 591, 601, 601, 643, 643, 653, 653, 705, 716, 762, 766], "ζ = 1/4*": [16, 16, 34, 49, 49, 73, 73, 84, 84, 84, 92, 94, 100, 103, 109, 109, 113, 113, 123, 126, 126, 132, 132, 134, 134, 135, 139, 139, 144, 151, 191, 192, 192, 213, 215, 215, 219, 237, 255, 255, 256, 260, 260, 264, 308, 308, 308, 308, 317, 317, 318, 318, 326, 327, 346, 346, 347, 347, 373, 379, 389, 389, 393, 393, 397, 402, 424, 424, 427, 427, 495, 495, 495, 495, 569, 571, 583, 585, 592, 592, 599, 599, 644, 644, 651, 651, 708, 716, 762, 766], "ζ = 1/2": [33, 33, 33, 33, 65, 65, 80, 80, 80, 80, 91, 91, 102, 102, 111, 111, 111, 111, 128, 128, 128, 128, 135, 135, 136, 136, 136, 136, 138, 138, 203, 203, 203, 203, 206, 206, 226, 226, 258, 258, 258, 258, 261, 261, 311, 311, 311, 311, 314, 314, 314, 314, 327, 327, 347, 347, 347, 347, 376, 376, 391, 391, 391, 391, 401, 401, 426, 426, 426, 426, 495, 495, 495, 495, 571, 571, 584, 584, 596, 596, 596, 596, 648, 648, 648, 648, 714, 714, 764, 764]}}, "density_of_states": {"bin_width_cm-1": 40, "percent_of_modes": [0, 4, 15, 9, 5, 8, 6, 10, 7, 7, 6, 1, 4, 3, 2, 3, 5, 2, 2, 1]}, "mean_frequency_cm-1": 315, "mean_frequency_by_element_cm-1": {"Ba": 101, "Mg": 308, "Ru": 263, "O": 399}, "debye_temperature_of_the_mean_frequency_K": 604, "widest_gap_cm-1": 30, "branch_groups": [{"branches": 70, "range_cm-1": [0, 444], "kinetic_energy_percent": {"O": 52, "Ba": 26, "Ru": 14}}, {"branches": 16, "range_cm-1": [474, 682], "kinetic_energy_percent": {"O": 88, "Ru": 11}}, {"branches": 2, "range_cm-1": [695, 725], "kinetic_energy_percent": {"O": 94}}, {"branches": 2, "range_cm-1": [736, 766], "kinetic_energy_percent": {"O": 92}}], "zero_point_energy_meV_per_atom": 58.6, "vibrational_free_energy_meV_per_atom": {"50 K": 58, "100 K": 56, "200 K": 45, "298 K": 25, "600 K": -72, "1000 K": -257}, "vibrational_entropy_J_per_K_mol_atoms": {"50 K": 1.8, "100 K": 6.4, "200 K": 15.4, "298 K": 22.7, "600 K": 38.1, "1000 K": 50.3}, "isochoric_heat_capacity_J_per_K_mol_atoms": {"50 K": 4.0, "100 K": 9.5, "200 K": 16.5, "298 K": 20.0, "600 K": 23.4, "1000 K": 24.4}, "isochoric_specific_heat_at_298_K_J_per_g_K": 0.384, "mean_on_site_force_constant_N_per_m": {"Ba": 93, "Mg": 142, "Ru": 579, "O": 180}, "rms_displacement_along_one_axis_at_298_K_Å": {"Ba": 0.082, "Mg": 0.072, "Ru": 0.058, "O": 0.086}, "rms_displacement_along_one_axis_at_0_K_Å": {"Ba": 0.036, "Mg": 0.049, "Ru": 0.03, "O": 0.058}, "rms_displacement_by_axis_at_298_K_Å": {"Ba": {"c": 0.087, "perpendicular to c": 0.079}, "Mg": {"c": 0.071, "perpendicular to c": 0.072}, "Ru": {"c": 0.058, "perpendicular to c": 0.058}, "O": {"c": 0.086, "perpendicular to c": 0.087}}}, "ground_state": {"method": "r²SCAN", "program": "dft", "energy_above_hull_meV_per_atom": 0, "magnetic_order": "antiferromagnetic"}, "notes_on_the_results": {"notes": ["The optical frequencies at Γ are without the shift of the longitudinal modes, which takes none above the highest.", "The zone's boundary is listed only where a wave doubles the cell. The softest mode there has 55% of its kinetic energy on Ba, 23% on Ru and 19% on O, and moves the atoms mostly perpendicular to c.", "The forces are those of its calculated antiferromagnetic order at 0 K.", "The remaining notes are on the crystal's structure and ground state.", "Without a U, the gap in r²SCAN of a compound with moments on an open d shell can be several times too narrow.", "The ground state leaves out spin–orbit coupling, which is strong on Ru, and can change or remove the moments, and with them the order and any gap."]}, "run_times": {"this_property": ["r²SCAN single point, 50 runs (spin-polarised): from 51 s (30 atoms, 144 k-points) to 7.5 min (60 atoms, 72 k-points) on 16 vCPUs, summing to 2.6 h.", "PBEsol+U single point (30 atoms, 32 k-points, spin-polarised): 30 s on 4 vCPUs (AMD EPYC).", "PBEsol+U single point (30 atoms, 147 k-points, spin-polarised): 23 s on 16 vCPUs (AMD EPYC).", "PBEsol+U relaxation (30 atoms, 32 k-points, spin-polarised, 7 steps): 24 s on 16 vCPUs (AMD EPYC).", "PBEsol+U single point with band energies, 3 runs (30 atoms, 147 k-points, spin-polarised): from 34 s (bands at 17 k-points) to 49 s (bands at 41 k-points) on 16 vCPUs (AMD EPYC), summing to 2.1 min.", "PBEsol+U DFPT permittivity and Born charges with their ground state (30 atoms, 108 k-points, 144-point k-mesh for the field's response in a reduced basis, spin-polarised): 9.8 min on 16 vCPUs (AMD EPYC).", "phonopy, phonon spectrum and thermal properties from given force constants (30 atoms): 11 s on 4 vCPUs (Intel Xeon).", "phonopy, phonon density of states from given force constants (30 atoms): 3 s on 4 vCPUs (Intel Xeon).", "phonopy, phonon dispersion from given force constants (30 atoms): 2 s on 4 vCPUs (Intel Xeon).", "Together these used 45 vCPU-hours."]}}